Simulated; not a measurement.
{"formula": "MnFe2I8", "space_group": "C2/m", "property": "Bader charges", "method": {"name": "r²SCAN+U+rVV10 (U = 1.7 eV on Mn and 2.5 eV on Fe), with Bader's analysis of the density", "program": "our DFT code", "known_error": "In our tests on over 100 crystals, our DFT code's and VASP's mean charges of an element differed by 0.01 e in the median, and by about 0.3 e at most, in perchlorates, where our DFT code's match a calculation with all the electrons."}, "notes": ["Sites are numbered by element in the order of the structure's list, and are given only where an element's atoms differ by 0.05 e or more.", "A Bader charge is not an oxidation state: in a salt it's usually smaller, and in an alloy it also counts how the atoms share the space.", "Our own script averages the atoms' charges, and gives any maximum of the density on a bond between two like atoms of a non-metal or metalloid to those atoms.", "The values leave out spin–orbit coupling.", "The remaining notes are on the crystal's structure and ground state.", "In our tests on five chlorides and bromides, the gap in r²SCAN with a U was up to 1.5 eV too narrow.", "With spin–orbit coupling a gap in r²SCAN+U+rVV10 is usually too narrow, so it needn't be nearer the real one than the gap without.", "r²SCAN+U+rVV10 can choose the wrong magnetic order, or give one to a crystal that really has none."], "caution": "The crystal's structure or ground state is in some doubt; see the notes after the results.", "structure": {"cell": {"a": 14.426, "b": 8.526, "c": 6.811, "beta": 92.02}, "sites": [["Mn", "2a", 0, 0, 0], ["Fe", "4i", 0.1722, 0, 0.6245], ["I", "4i", 0.1711, 0, 0.2471], ["I", "4i", 0.339, 0, 0.7395], ["I", "8j", 0.0832, 0.2384, 0.7593]], "relaxed_in": "r²SCAN+U+rVV10 (U = 1.7 eV on Mn and 2.5 eV on Fe)", "starting_structure": "a calculated one from the Alexandria database"}, "values": {"mean_charges_e": {"Mn": 1.21, "Fe": 1.13, "I": -0.43}, "charges_of_unlike_sites_e": {"I1": -0.46, "I2": -0.38, "I3": -0.45}, "mean_basin_volumes_Å3": {"Mn": 13.6, "Fe": 14.0, "I": 47.0}}, "ground_state": {"method": "r²SCAN+U+rVV10", "program": "our DFT code", "energy_above_hull_meV_per_atom": 77, "magnetic_order": "antiferromagnetic"}, "notes_on_the_results": {"notes": ["The remaining notes are on the crystal's structure and ground state.", "The crystal's relaxation moved far from the starting structure.", "The ground state's band edges weren't searched for again with spin–orbit coupling, so its gap with that may be too wide."]}, "run_times": {"this_property": ["Our DFT code, r²SCAN+U+rVV10 single point with Bader charges (22 atoms, 48 k-points, spin-polarised): 1.8 min on 16 vCPUs (Intel Xeon)."]}}